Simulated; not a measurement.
{"film": "amorphous InGaZnO₄", "defect": "an oxygen vacancy", "method": "Plane-wave PAW DFT in VASP 6.6.1, with the potentials In_d, Ga_d_GW, Zn, O and H, at 450 eV, in a periodic amorphous cell of about 72 metal atoms, made self-consistent at the one k-point (¼, ¼, ¼). Each run begins with a rough one in PBEsol, which in a charged cell gives a BRMIX warning, as it starts from neutral atoms. Every run is a single point at a structure that r²SCAN relaxed in our DFT code, in a cell that a learned potential had quenched. A defect's structure is a minimum from a search about one site. It needn't be the lowest there, nor its charge the stable one. The cell has one defect for about 100 O, and a uniform background cancels any charge. Its O are matched to the perfect film's by the least movement, which also names any vacant site, and a distance from the defect is from the nearest of that site and its H. r²SCAN and LAK are meta-GGAs, and HSE06 is a screened hybrid. A shift is a core electron's binding energy, as XPS sees it, less its element's mean in the perfect cell. An initial-state shift has no hole, and is that of the depth of r²SCAN's 1s level, for the metals too. A shift with the hole comes from the cost in total energy of taking an electron from one atom's O 1s, In 3d, Ga 2p or Zn 2p shell and out of the cell, while the valence electrons relax, without spin, and the atoms and the other core electrons are held. That cost less the 1s level's depth is set against its mean over eight O, or two atoms of that metal, drawn at random from the perfect cell, and the difference is added to the initial-state shift. A defect's cell is aligned with the perfect one on the levels of the half of the atoms that lie furthest from the defect. The atoms described are any hydroxyl's O, the nearest metal to any H on metal and, where electrons are trapped, the nearby metal or pair of metals whose spheres gain most s electrons in r²SCAN. Beside an H, those must also match the metals that hold the electrons in our DFT code. If that leaves no O or no metal, the most changed one is added, which is that within 4 Å whose 1s level the defect moves most, up or down. In, Ga and Zn count as bonded to O within 2.65, 2.35 and 2.5 Å, and to H within 2.45, 2.2 and 2.25, and H to O within 1.3.", "film's_making": "The film is modelled by 8 cubic, periodic and stoichiometric cells of 168 atoms, with no surface and no hydrogen of their own. A learned potential cooled each from a melt, at 10 K/ps from 1,900 to 700 K, at no pressure. r²SCAN relaxed the cells to zero pressure, though a cube keeps a shear stress of about 1 GPa, and aged them: it put a vacancy (neutral, and +2) or a proton at each O, or a hydride beside each metal atom, relaxed, undid that and relaxed again, and kept any form that was over 0.04 eV lower with no O–O or metal–metal bond. A wider search can still find lower ones. A sputtered or ALD film isn't made so, and its structure may differ.", "known_errors": "An initial-state shift can have the wrong sign beside a defect: in our first 450 or so defects, r²SCAN's hole added 0.4 to 1.0 eV at a hydroxyl, and took 0.3 to 1.0 eV from a metal with trapped electrons, 0.2 ± 0.1 from a hydride's metal and 0.1 ± 0.2 from an O beside a vacancy. Beside a charged defect that was alone, with no free carriers, the shifts would be roughly 0.2 eV higher for each positive charge and lower for each negative one, which can be 100% of them, and that isn't added. The few drawn atoms leave the zero of the shifts with a hole unsure by about 0.04 eV, or 8% of a shift of 0.5 eV. In five defects' cells, a cutoff of 600 eV or four k-points moved r²SCAN's shifts by at most 0.01 eV, or 2% of their mean size. Between gases, such shifts were within about 5% of those of PySCF with all electrons, though each metal had only two or three gases. No larger cell was tried, and no second code has repeated a film.", "lab_check": "Against hydroxyls' measured O 1s shifts in eight crystalline hydroxides and oxyhydroxides, r²SCAN's were 14% (0.16 eV) off on average, mostly too small, which passes our bar of 25%. LAK's and HSE06's were 12% off. In amorphous InGaZnO₄, ZnGa₂O₄ and ZnAl₂O₄, seven separations of O 1s from a metal's line, less the same in that metal's own oxide, were 92% (0.23 eV) off in r²SCAN, which misses that bar, though the sources themselves scatter by 0.1 to 0.3 eV. The shifts of metal–metal bonds in GaSe and InSe had the right sign and were 33% too small, but are too few for a test. No shift at a vacancy or a hydride was checked.", "series": "XPS shifts: oxygen vacancies in amorphous InGaZnO₄", "cell": {"name": "cell 5, site 92", "atoms_with_no_defect": "In24 Ga24 Zn24 O96", "side_Å": 12.84, "film's_density_g/cm³": 5.84}, "charge": "0", "metals_about_the_vacant_site_in_the_perfect_film": "In3Ga", "atoms_within_4_Å_of_the_defect_or_described_below,_by_their_numbers_in_this_cell,_xyz_in_Å": "the vacant site: 0.00 0.00 0.00; Ga 32: 0.88 -0.69 -0.81; In 12: 0.28 1.25 1.34; In 4: -1.56 -1.26 0.94; O 76: -0.12 -0.08 -2.37; In 23: -1.72 1.04 -1.64; O 105: -1.19 2.33 0.03; O 165: -1.55 0.55 2.29; O 152: -2.81 0.22 -0.04; O 77: 1.00 -2.59 -0.70; O 117: 2.49 0.11 -1.42; O 135: 0.08 -2.19 2.06; O 154: 2.24 2.20 0.65; O 142: 1.27 0.19 3.03; O 85: -2.13 -2.42 -0.83; Ga 47: 2.49 1.99 -1.24; O 146: 1.01 2.91 -1.88; Zn 58: -2.84 1.80 1.35; Zn 53: 1.66 -3.26 1.18; Ga 31: 0.29 -1.34 3.67; Zn 66: -0.63 -3.82 -0.90", "atoms": [{"line": "O 1s of atom 146", "is": "the most changed O within 4 Å", "neighbours_(and_how_many_O_each_metal_has)": "Ga at 1.85 Å (4 O), In at 2.12 Å (5 O), In at 2.15 Å (5 O)", "from_the_defect_Å": 3.6, "in_the_perfect_film": "Ga at 1.90 Å (4 O), In at 2.18 Å (5 O), In at 2.23 Å (6 O), In at 2.56 Å (6 O)", "moved_from_there_Å": 0.31, "initial-state_shift_in_r²SCAN_eV": -0.07, "of_which_the_change_from_the_perfect_film_eV": -0.53, "shift_with_the_hole_eV": {"r²SCAN": -0.16, "LAK": -0.14, "HSE06": -0.16}}, {"line": "Ga 2p of atom 32", "is": "a metal with a share of the trapped electrons", "neighbours": "O at 1.90, 1.91 and 1.95 Å; nearest metal In at 2.95 Å", "from_the_defect_Å": 1.38, "in_the_perfect_film": "O at 1.83, 1.83, 1.85 and 1.89 Å; nearest metal Zn at 3.04 Å", "moved_from_there_Å": 0.5, "s_electrons_gained_in_r²SCAN": 0.09, "initial-state_shift_in_r²SCAN_eV": 0.45, "of_which_the_change_from_the_perfect_film_eV": 0.13, "shift_with_the_hole_eV": {"r²SCAN": -0.1, "LAK": -0.12, "HSE06": -0.1}}, {"line": "In 3d of atom 12", "is": "a metal with a share of the trapped electrons", "neighbours": "O at 2.19, 2.20, 2.23, 2.24 and 2.28 Å; nearest metal Ga at 2.95 Å", "from_the_defect_Å": 1.85, "in_the_perfect_film": "O at 2.11, 2.11, 2.17, 2.20, 2.21 and 2.28 Å; nearest metal Zn at 3.13 Å", "moved_from_there_Å": 0.28, "s_electrons_gained_in_r²SCAN": 0.05, "initial-state_shift_in_r²SCAN_eV": 0.31, "of_which_the_change_from_the_perfect_film_eV": 0.43, "shift_with_the_hole_eV": {"r²SCAN": -0.19, "LAK": -0.18, "HSE06": -0.22}}], "other_atoms_within_4_Å": {"columns": "the atom (and its neighbours), its distance from the defect in Å, its initial-state shift in r²SCAN, and the change in that from the perfect film, in eV", "rows": ["In 4 (5 O, was 6 O) 2.22 0.14 0.38", "O 76 (InGa2) 2.37 0.58 0.15", "In 23 (5 O, was 6 O) 2.59 0.62 0.20", "O 105 (In3Zn) 2.61 0.31 0.19", "O 165 (In2Zn2) 2.82 -0.50 0.06", "O 152 (In3Zn) 2.82 -0.23 0.28", "O 77 (GaZn3) 2.87 0.26 -0.19", "O 117 (Ga2Zn) 2.87 0.37 -0.14", "O 135 (InGaZn) 3.01 -0.20 0.13", "O 154 (InGa2) 3.20 0.24 0.00", "O 142 (In2GaZn) 3.29 0.64 -0.04", "O 85 (InGaZn2) 3.32 0.17 0.14", "Ga 47 (4 O) 3.42 -0.15 -0.23", "Zn 58 (5 O) 3.62 0.07 0.15", "Zn 53 (5 O) 3.85 0.23 -0.02", "Ga 31 (4 O) 3.92 -0.07 0.03", "Zn 66 (5 O) 3.98 0.08 0.02"]}, "initial-state_shifts_in_r²SCAN_of_the_cell's_95_O": {"mean_change_from_the_perfect_film_of_the_11_within_4_Å_eV": 0.0, "greatest_eV": {"here": 0.65, "at_the_same_sites_in_the_perfect_film": 0.68}, "number_over_+0.8_eV": {"here": 0, "at_the_same_sites_in_the_perfect_film": 0}}, "mean_seconds_for_one_hole_on_16_vCPUs,_with_the_last_two_starting_from_r²SCAN's_orbitals": {"the start in PBEsol": 217, "r²SCAN": 401, "LAK": 391, "HSE06": 2435}, "run_times": ["r²SCAN ground state, with core levels and field gradients, in VASP, 2 runs (167 to 168 atoms): 502 to 1,020 s each on 16 vCPUs (AMD EPYC, Intel Xeon).", "single points with a core hole in r²SCAN, then LAK, then HSE06, in VASP, 3 runs (167 atoms): 2,841 to 4,158 s each on 16 vCPUs (AMD EPYC, Intel Xeon).", "LAK ground state, with core levels and field gradients, in VASP (167 atoms): 685 s on 16 vCPUs (Intel Xeon).", "HSE06 ground state, with core levels and field gradients, in VASP (167 atoms): 3,284 s on 16 vCPUs (Intel Xeon)."]}